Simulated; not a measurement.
{"formula": "AgAsO2", "space_group": "C2", "property": "band gap", "method": {"name": "HSE06, without phonons or spin–orbit coupling, but for the values that name the coupling", "program": "dft", "known_error": "In our tests on 80 compounds of Cu or Ag, HSE06 missed the measured gap by 0.35 eV on average, and was usually too narrow."}, "notes": ["HSE06's band edges were sought on its k-mesh, at points where the ground state's bands lie at or near their edges, and where its own levels pointed to a narrower gap. So a place that symmetry doesn't fix is usually taken from those bands, and is only rough.", "Coordinates of k are in the reciprocal axes of the conventional cell."], "values": {"band_gap_eV": 3.64, "gap_type": "indirect", "valence_top_at": "zone-boundary point k = (1, 0, −0.5)", "conduction_bottom_at": "near k = (0.58, 0, 0.2)", "least_direct_gap_eV": 3.85, "least_direct_gap_at": "near k = (0.8, 0, 0.2)", "band_gap_with_spin_orbit_eV": 3.61}, "structure": {"cell": {"a": 9.373, "b": 4.515, "c": 6.743, "beta": 110.75}, "sites": [["Ag", "4c", 0.1142, 0, 0.3272], ["As", "4c", 0.1657, 0.9406, 0.8324], ["O", "4c", 0.2131, 0.5579, 0.9033], ["O", "4c", 0.2255, 0.4964, 0.3197]], "relaxed_in": "r²SCAN", "starting_structure": "a calculated one from the Materials Project"}, "ground_state": {"method": "r²SCAN", "program": "dft", "energy_above_hull_meV_per_atom": 53, "band_gap_eV": 2.76, "magnetic_order": "none"}, "notes_on_the_results": {"notes": ["The gap with spin–orbit coupling is HSE06's, less the 0.03 eV that the coupling takes from the gap in r²SCAN on this structure."]}, "run_times": {"this_property": ["HSE06 single point with band energies (8 atoms, 75 k-points, bands at 4 k-points): 13 s on 16 vCPUs (AMD EPYC).", "r²SCAN+SOC single point with band energies (8 atoms, 72 k-points, with a search for the band edges over many further k-points): 26 s on 16 vCPUs (AMD EPYC).", "Together these used 10 vCPU-minutes.", "Of these, the runs added for a study of the band edges with spin–orbit coupling (methods run: r²SCAN+SOC) used 6.9 vCPU-minutes.", "A calculation may also rest on runs that weren't added for it."]}}